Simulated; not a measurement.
{"formula": "Li4(O2)3", "space_group": "Cc", "property": "magnetic moments under pressure", "method": {"name": "r²SCAN, from cells of slightly less and more volume with the shape and atoms relaxed, at 0 K", "program": "dft", "known_error": "In our tests of r²SCAN on three strongly magnetic metals, the net moment's fall with pressure was within 12% of the measured one in two of them, but three times too small in YFe₂, and in 29 crystals whose d ln m/d ln V was 1 or more, another meta-GGA found no magnetic order in half, and typically differed by a factor of two in the rest."}, "notes": ["The remaining notes are on the crystal's structure and ground state.", "r²SCAN can give a metal moments that are too large, or that the real one lacks, and can choose the wrong order."], "caution": "Some of these results are doubtful; see the notes after them.", "values": {"log_moment_slope_with_log_volume": 0.03, "hydrostatic_bulk_modulus_GPa": 52.9}, "structure": {"cell": {"a": 8.339, "b": 10.531, "c": 5.375, "beta": 128.39}, "sites": [["Li", "4a", 0, 0.0279, 0], ["Li", "4a", 0.0409, 0.2617, 0.1737], ["Li", "4a", 0.0847, 0.4704, 0.6419], ["Li", "4a", 0.2998, 0.2453, 0.9212], ["O", "4a", 0.0451, 0.3203, 0.8355], ["O", "4a", 0.0468, 0.1847, 0.8305], ["O", "4a", 0.1916, 0.0753, 0.4739], ["O", "4a", 0.2925, 0.3232, 0.5781], ["O", "4a", 0.2926, 0.4576, 0.5721], ["O", "4a", 0.3916, 0.0773, 0.6802]], "relaxed_in": "r²SCAN", "starting_structure": "a guess, made by putting other elements into another crystal's structure, and relaxing or resizing it with learned potentials"}, "ground_state": {"method": "r²SCAN", "program": "dft", "energy_above_hull_meV_per_atom": 90, "magnetic_order": "ferromagnetic"}, "notes_on_the_results": {"notes": ["With 2% less and more volume (steps of 0.02 in ln V), and the shape and atoms relaxed, in the same magnetic order, the pressure changes by +1.10 and −1.02 GPa, which is a bulk modulus of 52.9 GPa. Each 1% of volume changes a by 0.20%, b by 0.52% and c by 0.28%, and the angles too.", "The integral of the spin density's size, which is 0.21 μB per atom, changes by −0.06% when squeezed and by +0.06% when stretched, so d ln m/d ln V is 0.03. The net moment doesn't change.", "In this method a strain lowers the structure's energy, so it is mechanically unstable, and these results are for it with its symmetry kept.", "The remaining notes are on the crystal's structure and ground state.", "The crystal's relaxation began in space group I-43d with 20 atoms in the primitive cell, and didn't keep that symmetry.", "The crystal's O₂ or O₃ groups have unpaired electrons, which r²SCAN spreads into a band. The superoxides of K, Rb and Cs are really insulators (Kováčik et al., 2012, arXiv:1206.1423), and this crystal may well be one too."]}, "run_times": {"this_property": ["r²SCAN relaxation in a fixed cell, 7 runs (40 atoms, 240 k-points, spin-polarised): from 2.8 min (2 steps) to 4.8 min (6 steps) on 16 vCPUs (AMD EPYC), summing to 27 min."]}}